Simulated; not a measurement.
{"formula": "C5H11NO", "space_group": "Fdd2", "property": "refractive index and optical absorption", "method": {"name": "r²SCAN+rVV10 by independent particles, moved to HSE06's gap, without excitons, local fields, phonons or spin–orbit coupling", "program": "dft", "known_error": "In our tests on three crystals of molecules or rare-gas atoms the refractive index was 6 to 9% too high, partly because their relaxed cells are denser than the measured ones."}, "notes": ["The onsets rest on HSE06's gap, which is too narrow in such crystals, and leave out excitons, which lower a real edge and so take back much of that error, or reverse it. In our two tests, that gap lay 0.3 and 0.4 eV above the measured edge of absorption.", "The remaining notes are on the crystal's structure and ground state.", "In a crystal of molecules, the gap in r²SCAN+rVV10 was typically 35 to 45% narrower than by G₀W₀ in our tests."], "structure": {"cell": {"a": 18.451, "b": 20.541, "c": 5.866}, "sites": [["C", "16b", 0.0452, 0.1005, 0], ["C", "16b", 0.0747, 0.068, 0.2131], ["C", "16b", 0.0989, 0.3063, 0.0357], ["C", "16b", 0.1072, 0.1171, 0.839], ["C", "16b", 0.1211, 0.0092, 0.1533], ["H", "16b", 0.0095, 0.0655, 0.9107], ["H", "16b", 0.0192, 0.3241, 0.4288], ["H", "16b", 0.0299, 0.0538, 0.3251], ["H", "16b", 0.0427, 0.2365, 0.2038], ["H", "16b", 0.0539, 0.3177, 0.9217], ["H", "16b", 0.0869, 0.4706, 0.5785], ["H", "16b", 0.0858, 0.1381, 0.6815], ["H", "16b", 0.1079, 0.1036, 0.3051], ["H", "16b", 0.108, 0.4038, 0.1703], ["H", "16b", 0.1043, 0.2391, 0.5575], ["H", "16b", 0.1159, 0.0212, 0.696], ["O", "16b", 0.0046, 0.1557, 0.0664], ["N", "16b", 0.0705, 0.2778, 0.2467]], "relaxed_in": "r²SCAN+rVV10", "starting_structure": "a measured one from the Crystallography Open Database"}, "values": {"refractive_index_at_long_wavelengths": 1.58, "electronic_permittivity": 2.49, "refractive_index_at_589_nm": 1.59, "refractive_index_at_589_nm_by_polarisation": {"along a": 1.59, "along b": 1.6, "along c": 1.59}, "birefringence_at_long_wavelengths": 0.009, "birefringence_at_589_nm": 0.009, "abbe_number": 64, "onset_of_direct_absorption_at_1_per_μm_eV": 6.27, "onset_above_band_gap_eV": 0.1, "onset_of_direct_absorption_at_10_per_μm_eV": 6.5, "direct_absorption_at_589_nm_per_μm": 0, "efficiency_of_an_ideal_solar_cell_0.5_μm_thick_by_direct_absorption_percent": 0.0}, "ground_state": {"method": "r²SCAN+rVV10", "program": "dft", "energy_above_hull_meV_per_atom": 107, "magnetic_order": "none"}, "notes_on_the_results": {"notes": ["Every transition is moved up by 1.08 eV, which makes the least direct gap 6.17 eV, as in HSE06. That is also its band gap.", "The transition across r²SCAN+rVV10's least direct gap, at Γ, is weak: its Kane energy 2|p|²/m is 0.09 eV, as a mean over polarisations (0.00 along a, 0.00 along b and 0.26 along c). The first transition at that point whose mean Kane energy is 1 eV or more lies 2.82 eV higher.", "Some polarisation reaches 1 per μm at 6.24 eV, and at 6.33 eV all of them do, a spread of 0.09 eV. By axis, it is first reached at 6.25 eV along a, 6.33 eV along b and 6.24 eV along c.", "Up to 13 eV, the mean ε₂, smoothed by 0.1 eV, has peaks of 0.51 at 6.6 eV, 0.73 at 7.2 eV and 0.83 at 8.3 eV.", "The remaining notes are on the crystal's structure and ground state.", "Its volume ends 6% smaller than in the measured structure from which it began. The calculation leaves out thermal and zero-point expansion.", "Another structure of this formula, a measured one (COD 4318476) in space group P2_1/c, made of separate C₅H₁₁ON molecules whose atoms are bonded differently, lies 57 meV per atom below the crystal."]}, "run_times": {"this_property": ["HSE06 single point with band energies (72 atoms, 24 k-points, bands at 1 k-point): 32 s on 32 vCPUs (AMD EPYC).", "r²SCAN+rVV10 single point with independent-particle optics (72 atoms, 45 k-points, 235 bands, k·p interpolation between the k-points): 46 s on 16 vCPUs (AMD EPYC).", "r²SCAN+rVV10 single point with independent-particle optics (72 atoms, 45 k-points, 1 k-point for the optics, 107 empty bands): 38 s on 16 vCPUs (AMD EPYC).", "Together these used 39 vCPU-minutes."]}}